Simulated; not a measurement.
{"formula": "HgMnBr5", "space_group": "P-1", "property": "relaxed structure and formation energy", "method": {"name": "r²SCAN+U+rVV10 (U = 1.7 eV on Mn)", "program": "dft", "known_error": "On oxides and halides with a U in our tests, it missed measured formation enthalpies by 0.03 eV per atom and volumes by 2% on average. Its competing phases and elements may have used any of our builds. Put on one zero, their energies agreed within 0.13 meV per atom in nine of ten, but about one magnetic run in fifty ended in another state."}, "notes": ["A learned potential took the relaxation's first steps, and DFT finished it. No distortion of lower symmetry was looked for, except any that an order of spins or orbitals brings, so the crystal may be unstable against one.", "The values with spin–orbit coupling rest on a further run, with no atom moved and the spins started along c. All the others leave it out.", "The hull is built from a list of measured and predicted phases of these elements, in the same method. Most of those were relaxed by a learned potential and then loosely by DFT, which in a few left the potential's cell as it was.", "The energies of the metals with a U, and of O₂, F₂ and Cl₂, each have a shift that is fitted to measured formation enthalpies.", "A label such as Mn1 counts that element's sites, in the structure's order.", "The formation energy is relative to solid Hg, Mn's fitted energy and solid Br₂.", "Our list of phases has no other structure of this formula, so none was compared.", "In our tests on five chlorides and bromides, the gap in r²SCAN with a U was up to 1.5 eV too narrow.", "r²SCAN+U+rVV10 can choose the wrong magnetic order, or give one to a crystal that really has none."], "caution": "Some of these results are doubtful; see the notes after them.", "values": {"formation_energy_eV_per_atom": -0.691, "energy_above_hull_meV_per_atom": 82, "band_gap_eV": 0.38, "gap_is_direct": false, "least_direct_gap_eV": 0.56, "density_g_per_cm3": 5.34, "volume_Å3_per_atom": 29.12, "magnetic_order": "ferromagnetic", "kind_of_order_is_decided_in_this_method": true, "net_moment_μB_per_formula_unit": 4.0, "formation_energy_with_spin_orbit_eV_per_atom": -0.687, "band_gap_with_spin_orbit_eV": 0.36, "dimensions_of_bonding": 2, "is_polar": false, "nearest_neighbours_Å": {"Mn–Br": 2.47, "Hg–Br": 2.65}, "neighbours": {"Hg": "5 Br at 2.65 to 2.84 Å", "Mn1": "6 Br (4 at 2.47 and 2 at 2.87 Å) [MnBr₆ octahedron, uneven bonds, angles 85 to 95°]", "Mn2": "6 Br (2 at 2.47, 2 at 2.53 and 2 at 2.80 Å) [MnBr₆ octahedron, uneven bonds]", "Br1, Br4 and Br5": "1 Mn at 2.47 to 2.53 Å and 1 Hg at 2.65 to 2.77 Å (Mn–Br–Hg 88 to 95°)", "Br2": "2 Mn at 2.47 and 2.87 Å (128° apart)", "Br3": "2 Hg at 2.73 and 2.84 Å and 1 Mn at 2.80 Å"}, "shortest_distances_of_other_pairs_Å": {"Hg–Mn": 3.66}, "lowest_mixture_of_other_formulas": [{"formula": "HgBr2", "space_group": "Cmc2_1", "share_of_atoms": 0.429, "formation_energy_eV_per_atom": -0.542, "structure_is_from": "the Materials Project"}, {"formula": "MnBr2", "space_group": "P-3m1", "share_of_atoms": 0.429, "formation_energy_eV_per_atom": -1.259, "structure_is_from": "the Materials Project"}, {"formula": "Br2", "share_of_atoms": 0.143}], "energy_above_that_mixture_meV_per_atom": 82}, "structure": {"cell": {"a": 7.173, "b": 7.199, "c": 9.62, "alpha": 103.12, "beta": 97.46, "gamma": 118.65}, "sites": [["Hg", "2i", 0.398, 0.5238, 0.303], ["Mn", "1a", 0, 0, 0], ["Mn", "1b", 0, 0, 0.5], ["Br", "2i", 0.0276, 0.6784, 0.8752], ["Br", "2i", 0.0904, 0.903, 0.2651], ["Br", "2i", 0.2289, 0.4583, 0.5377], ["Br", "2i", 0.346, 0.0385, 0.6434], ["Br", "2i", 0.4059, 0.2434, 0.0569]], "relaxed_in": "r²SCAN+U+rVV10 (U = 1.7 eV on Mn)", "before_relaxation": {"source": "a calculated one from the Alexandria database", "space_group": "C2/c", "cell": {"a": 7.348, "b": 13.735, "c": 9.667, "beta": 109.08}, "sites": [["Hg", "4e", 0, 0.4704, 0.25], ["Mn", "4a", 0, 0, 0], ["Br", "4e", 0, 0.0723, 0.25], ["Br", "8f", 0.1845, 0.4019, 0.9664], ["Br", "8f", 0.1887, 0.1457, 0.6221]]}}, "notes_on_the_results": {"notes": ["The crystal's relaxation began in space group C2/c with 14 atoms in the primitive cell, and didn't keep that symmetry.", "Through its 5 Br, Hg shares edges with 1 Hg and 2 Mn, and a corner with 1 Mn. Through its 6 Br, Mn1 shares edges with 2 Hg, and corners with 2 Mn (Mn–Br–Mn 128°). Through its 6 Br, Mn2 shares edges with 2 Hg, and corners with 2 Hg and 2 Mn (Mn–Br–Mn 128°).", "The strongest bonds, judged by their lengths, form layers, and the shortest contact between those is Br–Br at 3.62 Å.", "Occupations of the d shells' natural orbitals, out of 1 for each spin, with U = 1.7 eV on Mn: Mn2, majority 1.00 × 3, 0.99, 0.75 and minority 0.22, 0.13, 0.06, 0.05, 0.03; Mn1, majority 1.00 × 3, 0.98, 0.73 and minority 0.25, 0.12, 0.06, 0.05, 0.04.", "The electrons with a U may settle in several states, and this is the lowest that a search found in this cell.", "The band gap is indirect, from a point near k = (0.13, 0.06, −0.04) to a point near k = (−0.49, 0.15, 0.52). Both edges of the gap belong to the majority spin. The least direct gap within one spin lies at the zone-boundary point k = (0.5, 0, −0.5). Here k is in the reciprocal axes of the conventional cell."]}, "run_times": {"relaxation_and_ground_state": ["The learned potential PET-OMat, first guess at the structure, which DFT may not use (14 atoms): 10 s on 4 vCPUs (AMD EPYC).", "r²SCAN+U+rVV10 single point, 2 runs (14 atoms, 24 k-points, spin-polarised): 10 to 11 s each on 4 vCPUs (AMD EPYC).", "r²SCAN+U+rVV10 single point, 46 runs (spin-polarised): from 5 s (14 atoms, 45 k-points, light settings) to 48 s (28 atoms, 24 k-points, light settings) on 16 vCPUs, summing to 13 min.", "r²SCAN+U+rVV10 search for the lowest filling of the orbitals, 2 runs (14 atoms, 8 k-points, spin-polarised, light settings): 14 to 24 s each on 4 vCPUs (AMD EPYC).", "r²SCAN+U+rVV10 search for the lowest filling of the orbitals (28 atoms, 4 k-points, spin-polarised, light settings): 23 s on 16 vCPUs (Intel Xeon).", "r²SCAN+U+rVV10 relaxation, 14 runs (spin-polarised): from 21 s (14 atoms, 96 k-points, 7 steps) to 4.0 min (56 atoms, 60 k-points, 6 steps) on 16 vCPUs, summing to 20 min.", "r²SCAN+U+rVV10 single point with band energies, 4 runs (14 atoms, spin-polarised): from 21 s (32 k-points, bands at 21 k-points) to 63 s (100 k-points, bands at 196 k-points) on 16 vCPUs (Intel Xeon), summing to 2.5 min.", "r²SCAN+U+rVV10+SOC single point with band energies (14 atoms, 32 k-points, bands at 21 k-points): 20 s on 16 vCPUs (AMD EPYC).", "Together these used 9.8 vCPU-hours."]}}